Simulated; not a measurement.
{"formula": "PrFe4P12", "space_group": "Im-3", "property": "relaxed structure and ground state", "method": {"name": "r²SCAN+D4", "program": "our DFT code", "in_general": "The crystal is relaxed with density functional theory in our DFT code, a plane-wave PAW code, using r²SCAN+D4, with spin. That is r²SCAN, a meta-GGA functional, with the D4 correction for dispersion forces. DFT starts from a learned potential's guess (PET-MAD or PET-OMat) where that lies near the starting structure, and from the starting structure too where the guess goes far. A few collinear magnetic orders are tried wherever a moment survives, and the relaxation keeps the starting symmetry unless such an order lowers it. All this is at 0 K, for perfectly ordered crystals, without zero-point energy, spin–orbit coupling or a Hubbard U. D4 adds an attraction between pairs of atoms, whose strength goes by their elements, their numbers of neighbours and their estimated charges, and a term for triples. For many elements the pairs' strength can change abruptly with the number of neighbours, which put steps of up to 40 meV per atom in the energies of their measured crystals as we scaled the cells. Such steps turned up with Be, Na, Mg, K, Ca, Cr, Mn, Fe, Co, Ni, Rb, Sr, Tc, Ru, Pd, In, Sn, Cs, Ba, Eu, Re, Os, Tl and Pb, though seldom with some of them. Smaller ones, of up to about 7 meV per atom, also turned up with some of the other elements, most often Mo and W.", "caveats": ["Holding 4f in the core leaves false steps in formation energy. Beyond La's own error against measurement, our sesquioxides in plain r²SCAN are bound too weakly by 0.4 eV for each Pr, 0.25 for Nd and 0.1 for Sm, and too strongly by up to 0.1 for Tb to Er and 0.2 for Tm.", "A frozen 4f shell overstates the lanthanides' contraction. In our r²SCAN tests against measured cells, insulators' volumes were typically 2% too large with Pr or Nd and 1 to 2% too small with Dy to Tm, against 0.5% too large with Y, La or Lu.", "Our PAW files hold the 4f electrons of Pr in the core, as those of a trivalent ion, so its 4f moments and levels are left out unless a method treats that shell by name."]}, "notes": ["Pr is calculated as trivalent, with its 4f electrons held in the core, so their moment and levels are left out. Its PAW file is pslibrary's, regenerated by Quantum ESPRESSO 7.5's atomic code with an added f projector that was set by agreement with VASP.", "The dispersion term of r²SCAN+D4 can change abruptly with an atom's number of neighbours. As we scaled measured crystals' cells, this put steps of up to 39 meV per atom in the energies of some with Fe. We didn't check this crystal or its elements' references for such a step. One could make its cell and energy wrong."], "caution": "Some of these results are doubtful; see the notes after them.", "values": {"volume_Å3_per_atom": 13.81, "density_g_per_cm3": 5.21, "formation_energy_eV_per_atom": -0.579, "band_gap_eV": 0.0, "magnetic_order_without_4f_moments": "none"}, "structure": {"cell": {"a": 7.772}, "sites": [["Pr", "2a", 0, 0, 0], ["Fe", "8c", 0.25, 0.25, 0.25], ["P", "24g", 0, 0.1511, 0.3536]], "relaxed_in": "r²SCAN+D4", "starting_structure": "a measured one from the Crystallography Open Database", "before_relaxation": {"space_group": "Im-3", "cell": {"a": 7.813}, "sites": [["Pr", "2a", 0, 0, 0], ["Fe", "8c", 0.25, 0.25, 0.25], ["P", "24g", 0, 0.1508, 0.3521]]}}, "measured": ["Measured at an unlisted temperature: a = 7.813 Å (Journal of Alloys and Compounds 323, 516, 2001; COD 1526596). The relaxed volume is 1.6% smaller. In the measured cell, the relaxed fractional coordinates put every atom within 0.02 Å of its measured place."], "notes_on_the_results": {"notes": ["Relaxed PrFe₄P₁₂: space group Im-3, 17 atoms in the primitive cell, 13.81 Å³ per atom, 5.21 g/cm³", "Neighbours: Pr has 12 P at 2.99 Å and 8 Fe at 3.37 Å [distorted PrP₁₂ icosahedron]. Fe has 6 P at 2.24 Å and 2 Pr at 3.37 Å [FeP₆ octahedron, angles 82 to 98°]. P has 2 Fe at 2.24 Å, 2 P at 2.28 and 2.35 Å and 1 Pr at 2.99 Å. The shortest Fe–Fe distance is 3.89 Å.", "Formation energy: −0.579 eV per atom, from double hcp Pr (space group P6_3/mmc), ferromagnetic bcc Fe (space group Im-3m) and black P (space group Cmce; measured enthalpies start from red P or else from white P, which lies higher).", "Holding 4f in the core leaves false steps in formation energy. Beyond La's own error against measurement, our sesquioxides in plain r²SCAN are bound too weakly by 0.4 eV for each Pr, 0.25 for Nd and 0.1 for Sm, and too strongly by up to 0.1 for Tb to Er and 0.2 for Tm. Gd's and Lu's, with 4f in the valence, are 0.15 and 0.2 too weak on that scale. The steps are smaller in alloys. The energy above competing phases mostly cancels these steps. r²SCAN puts the magnetic metals Cr, Fe and Co too low in energy beside many of their compounds, so one that has been made can seem unstable, most of all where that element is among its competing phases. In our tests, the formation energies of CoSb, Co₂P, Zr₂Co, HfCo₂, FeGe, FeSi and Cr₃Si lay about 0.1 to 0.2 eV per atom above measured ones, but those of Pt's alloys with Cr or Fe (CrPt₃, FePt, FePt₃ and Fe₃Pt) lay about as far below. A frozen 4f shell overstates the lanthanides' contraction. In our r²SCAN tests against measured cells, insulators' volumes were typically 2% too large with Pr or Nd and 1 to 2% too small with Dy to Tm, against 0.5% too large with Y, La or Lu.", "Magnetism: no moments. No lower state came from starting with parallel or opposed spins. The first, coarse run had moments, which died in the relaxation. Pr's 4f moment is left out, since its 4f electrons are held in the core.", "Band gap (r²SCAN+D4): none, so it is a metal. The density of states at the Fermi level, averaged over about 0.1 eV, is 0.37 per eV per atom."], "on_the_method": {"caveats": ["The steps are smaller in alloys. The energy above competing phases mostly cancels these steps. r²SCAN puts the magnetic metals Cr, Fe and Co too low in energy beside many of their compounds, so one that has been made can seem unstable, most of all where that element is among its competing phases. In our tests, the formation energies of CoSb, Co₂P, Zr₂Co, HfCo₂, FeGe, FeSi and Cr₃Si lay about 0.1 to 0.2 eV per atom above measured ones, but those of Pt's alloys with Cr or Fe (CrPt₃, FePt, FePt₃ and Fe₃Pt) lay about as far below."]}}, "run_times": {"this_calculation": ["Our DFT code, r²SCAN+D4 single point, 7 runs (17 atoms): from 7 s (6×6×6 k-mesh, light settings) to 40 s (6×6×6 k-mesh, spin-polarised, light settings) on 4 vCPUs, summing to 1.8 min.", "Our DFT code, r²SCAN+D4 single point (34 atoms, 54 k-points, spin-polarised, light settings): 34 s on 16 vCPUs (Intel Xeon).", "Our DFT code, r²SCAN+D4 relaxation, 2 runs (17 atoms, 6×6×6 k-mesh, spin-polarised, 4 steps): 11 to 25 s each on 16 vCPUs.", "Our DFT code, r²SCAN+D4 single point, 2 runs (spin-polarised, light settings): 26 s (34 atoms, 54 k-points) and 75 s (17 atoms, 5×5×5 k-mesh) on 16 vCPUs.", "Our DFT code, r²SCAN+D4 single point with band energies (17 atoms, 6×6×6 k-mesh, bands at 57 k-points): 12 s on 16 vCPUs (Intel Xeon).", "Together these used 56 vCPU-minutes."]}}